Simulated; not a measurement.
{"formula": "Li2USnCl8", "space_group": "P-1", "property": "electric field gradients and quadrupole couplings", "method": {"name": "r²SCAN+U (U = 1 eV on uranium)", "program": "dft", "known_error": "In our tests on 74 crystals, none a known magnet or with a U, 83 quadrupole couplings lay typically 10% from the measured ones, but small ones can be far off, and in four salts with nearly degenerate d orbitals Fe's Mössbauer splittings were mostly 1.6 to 3 times too large."}, "notes": ["The gradients are for atoms at rest. Vzz is the tensor's principal value of largest size. A coupling is the size of eQVzz/h, for the isotope's tabulated quadrupole moment Q (Stone, IAEA, INDC(NDS)-0833, 2021). A site's number counts its element's sites in the structure's order.", "Spin–orbit coupling is left out, which can move the gradients at and beside U and Sn. In our tests it moved some heavy elements' by next to nothing, and Bi's in Bi₂Se₃ by over half.", "The gradients are those of the magnetic state, whose order, uneven filling of the orbitals or slight distortion can give a site a gradient or an asymmetry that the structure's symmetry forbids. Where it makes a site's atoms differ, the largest is given. An NQR line leaves out the hyperfine field of that order, which would split it.", "The remaining notes are on the crystal's structure and ground state.", "The ground state's moments on uranium are the spins alone, without the orbital moments that spin–orbit coupling brings. The real moments on uranium, and their order, may be quite different, or they may vanish.", "In our tests on UO₂, CeO₂ and CeF₃, the gap in r²SCAN+U was about 1 to 3 eV too narrow (against the measured gaps in Chen and Kaltsoyannis, J. Phys. Chem. C 126, 11426, 2022; Lukens et al., Chemical Science, 2023; and Itoh et al., Journal of Luminescence, 2009).", "r²SCAN+U can choose the wrong magnetic order, or give one to a crystal that really has none."], "caution": "The crystal's structure or ground state is in some doubt; see the notes after the results.", "values": {"sites": {"Li": {"Vzz_1e21_V_per_m2": 0.068, "asymmetry": 0.24, "isotope": "7Li", "quadrupole_coupling_size_MHz": 0.066, "highest_NQR_line_MHz": 0.033}, "U": {"Vzz_1e21_V_per_m2": null}, "Sn": {"Vzz_1e21_V_per_m2": -9.38, "asymmetry": 0.55}, "Cl1": {"Vzz_1e21_V_per_m2": -6.19, "asymmetry": 0.7, "Vzz_axis": "at 88° to its shortest bond (to U)", "isotope": "35Cl", "quadrupole_coupling_size_MHz": 12.2, "highest_NQR_line_MHz": 6.6}, "Cl2": {"Vzz_1e21_V_per_m2": -5.9, "asymmetry": 0.19, "Vzz_axis": "at 62° to its shortest bond (to Li)", "isotope": "35Cl", "quadrupole_coupling_size_MHz": 11.7, "highest_NQR_line_MHz": 5.86}, "Cl3": {"Vzz_1e21_V_per_m2": 4.56, "asymmetry": 0.67, "Vzz_axis": "at 45° to its shortest bond (to Li)", "isotope": "35Cl", "quadrupole_coupling_size_MHz": 9.01, "highest_NQR_line_MHz": 4.83}, "Cl4": {"Vzz_1e21_V_per_m2": 5.84, "asymmetry": 0.32, "Vzz_axis": "at 53° to its shortest bond (to Li)", "isotope": "35Cl", "quadrupole_coupling_size_MHz": 11.5, "highest_NQR_line_MHz": 5.87}}}, "structure": {"cell": {"a": 6.456, "b": 6.639, "c": 8.515, "alpha": 107.36, "beta": 90.18, "gamma": 101.28}, "sites": [["Li", "2i", 0.4523, 0.6398, 0.6715], ["U", "1a", 0, 0, 0], ["Sn", "1b", 0, 0, 0.5], ["Cl", "2i", 0.1114, 0.7726, 0.1783], ["Cl", "2i", 0.1132, 0.7555, 0.7086], ["Cl", "2i", 0.3739, 0.2494, 0.0598], ["Cl", "2i", 0.3992, 0.2645, 0.5533]], "relaxed_in": "r²SCAN+U (U = 1 eV on uranium)", "starting_structure": "a calculated one from the Alexandria database"}, "ground_state": {"method": "r²SCAN+U", "program": "dft", "energy_above_hull_meV_per_atom": 36, "magnetic_order": "ferromagnetic", "kind_of_order_is_decided_in_this_method": false}, "notes_on_the_results": {"notes": ["In 10²¹ V/m², Vzz comes out as +14.4 (asymmetry 0.16) at U. That isn't given as a value, since the f shell may be partly filled, and this calculation can't be relied on for which of its orbitals are filled.", "By Löwdin's projections, Cl1's p orbital along the axis of Vzz holds 1.86 electrons, and the two across it 1.74 each on average; Cl2's p orbital along the axis of Vzz holds 1.89 electrons, and the two across it 1.78 each on average; Cl4's p orbital along the axis of Vzz holds 1.79 electrons, and the two across it 1.93 each on average. These counts move charge from anions to cations, so they compare only between sites with like neighbours, and to about 0.03 electron. In our tests an imbalance of under 0.2 electron followed the gradient poorly.", "The remaining notes are on the crystal's structure and ground state.", "The magnetic order is undecided, since the lowest states are too close to rank with confidence.", "The gap depends on the order: in r²SCAN+U and on the same k-points, another state, with opposed spins and no net moment, has a gap that is 0.08 eV wider.", "The electrons with a U may settle in several states, and this is the lowest that a search found in this cell."]}, "run_times": {"this_property": ["r²SCAN+U single point with electric field gradients (12 atoms, 120 k-points, spin-polarised): 70 s on 16 vCPUs (Intel Xeon).", "r²SCAN+U single point (12 atoms, 120 k-points, spin-polarised): 2.1 min on 16 vCPUs (Intel Xeon).", "Together these used 53 vCPU-minutes."]}}